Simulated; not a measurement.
{"formula": "LaTiO2N", "space_group": "I2_12_12_1", "property": "band gap under pressure", "method": {"name": "r²SCAN, from cells of slightly less and more volume with the shape and atoms relaxed, at 0 K", "program": "dft", "known_error": "In our tests of r²SCAN on nine mostly stiff crystals without moments, the gap's dE/d ln V was on average 1.0 eV from the measured one and its dE/dP 7 meV per GPa, though a soft crystal's error per GPa can be many times that."}, "notes": ["The remaining notes are on the crystal's structure and ground state.", "The gap in r²SCAN is typically 20 to 30% too narrow, by our tests."], "caution": "Some of these results are doubtful; see the notes after them.", "structure": {"cell": {"a": 5.614, "b": 5.629, "c": 7.778}, "sites": [["La", "4b", 0.25, 0.0072, 0], ["Ti", "4a", 0.7302, 0, 0.25], ["O", "4b", 0.25, 0.5727, 0], ["O", "4c", 0, 0.25, 0.2062], ["N", "4c", 0, 0.25, 0.7849]], "relaxed_in": "r²SCAN", "starting_structure": "a calculated one from the Materials Project"}, "values": {"gap_slope_with_pressure_meV_per_GPa": 3.6, "gap_slope_with_log_volume_eV": -0.72, "least_direct_gap_slope_with_log_volume_eV": -0.63, "hydrostatic_bulk_modulus_GPa": 199}, "ground_state": {"method": "r²SCAN", "program": "dft", "energy_above_hull_meV_per_atom": 0, "band_gap_eV": 1.6, "magnetic_order": "none"}, "notes_on_the_results": {"notes": ["With 2% less and more volume (steps of 0.02 in ln V), and the shape and atoms relaxed, the pressure changes by +4.15 and −3.79 GPa, which is a bulk modulus of 199 GPa. Each 1% of volume changes a by 0.36%, b by 0.27% and c by 0.37%.", "The r²SCAN gap changes by +14 meV when squeezed and by −15 meV when stretched, so dE/d ln V is −0.72 eV and dE/dP is 3.6 meV per GPa.", "The least direct gap changes by +13 meV when squeezed and by −12 meV when stretched, so its dE/d ln V is −0.63 eV and its dE/dP is 3.2 meV per GPa.", "Its elastic constants didn't settle whether the structure is mechanically stable, and these results are for it with its symmetry kept.", "A slope of under 1 eV in the volume is within the method's error, so even its sign is unsure."]}, "run_times": {"this_property": ["r²SCAN relaxation in a fixed cell, 6 runs (10 atoms, 300 k-points): from 8 s (1 step) to 21 s (5 steps) on 16 vCPUs (AMD EPYC), summing to 89 s.", "r²SCAN single point with band energies, 3 runs (10 atoms, 4×4×4 k-mesh): from 21 s (bands at 48 k-points) to 22 s (bands at 56 k-points) on 4 vCPUs (AMD EPYC), summing to 64 s.", "Together these used 28 vCPU-minutes."]}}